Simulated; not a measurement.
{"formula": "Cs2CoU3O12", "space_group": "R-3m", "property": "Bader charges", "method": {"name": "r²SCAN+U (U = 2.3 eV on Co and 1 eV on uranium), with Bader's analysis of the density", "program": "our DFT code", "known_error": "In our tests on over 100 crystals, our DFT code's and VASP's mean charges of an element differed by 0.01 e in the median, and by about 0.3 e at most, in perchlorates, where our DFT code's match a calculation with all the electrons."}, "notes": ["Sites are numbered by element in the order of the structure's list, and are given only where an element's atoms differ by 0.05 e or more.", "A Bader charge is not an oxidation state: in a salt it's usually smaller, and in an alloy it also counts how the atoms share the space.", "Our own script averages the atoms' charges, and gives any maximum of the density on a bond between two like atoms of a non-metal or metalloid to those atoms.", "The values leave out spin–orbit coupling.", "The remaining notes are on the crystal's structure and ground state.", "In our tests on oxides, the gap in r²SCAN with a U missed measured ones by 0.5 eV on average, and was about as often too wide as too narrow.", "With spin–orbit coupling a gap in r²SCAN+U is usually too narrow, so it needn't be nearer the real one than the gap without.", "r²SCAN+U can choose the wrong magnetic order, or give one to a crystal that really has none."], "caution": "The crystal's structure or ground state is in some doubt; see the notes after the results.", "values": {"mean_charges_e": {"Cs": 0.91, "Co": 1.77, "U": 3.05, "O": -1.06}, "charges_of_unlike_sites_e": {"O1": -0.99, "O2": -1.13}, "mean_basin_volumes_Å3": {"Cs": 38.1, "Co": 6.7, "U": 14.2, "O": 15.2}}, "structure": {"cell": {"a": 7.841, "c": 17.358}, "sites": [["Cs", "6c", 0, 0, 0.372], ["Co", "3a", 0, 0, 0], ["U", "9d", 0.5, 0, 0.5], ["O", "18h", 0.1139, 0.8861, 0.9399], ["O", "18h", 0.1272, 0.8728, 0.1991]], "relaxed_in": "r²SCAN+U (U = 2.3 eV on Co and 1 eV on uranium)", "starting_structure": "a calculated one from the Alexandria database"}, "ground_state": {"method": "r²SCAN+U", "program": "our DFT code", "energy_above_hull_meV_per_atom": 65, "magnetic_order": "antiferromagnetic"}, "notes_on_the_results": {"notes": ["The remaining notes are on the crystal's structure and ground state.", "The spins lie 7.3 Å or more apart and hardly couple, so they would be paramagnetic at all but the lowest temperatures.", "The ground state's band edges weren't searched for again with spin–orbit coupling, so its gap with that may be too wide."]}, "run_times": {"this_property": ["Our DFT code, r²SCAN+U single point with Bader charges (36 atoms, 75 k-points, spin-polarised): 75 s on 16 vCPUs (AMD EPYC)."]}}